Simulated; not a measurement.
{"title": "A matched pair for the selective deposition of Mo: Mo(CO)₆, with Et₂S as the inhibitor, on Mo(110) and on Si₃N₄", "precursor": "Mo(CO)₆ [hexacarbonylmolybdenum]", "inhibitor": "Et₂S [diethyl sulfide]", "co-reactant": "H₂ [hydrogen]", "series": ["Selective deposition: Mo(CO)₆ [hexacarbonylmolybdenum], after each inhibitor, on two surfaces. The first is bare Mo(110), and the second is amorphous Si₃N₄ with 4.3 NH₂ and 4.3 NH per nm²"], "method": "Plane-wave PAW DFT, on periodic slabs. Learned potentials quenched any glass and proposed the poses and paths, and r²SCAN+rVV10 refined the lowest, so it gives the structures, bond lengths and charges. The other functionals' energies are single points on those structures, with hybrids only where the slab has a gap. A lower pose or path may exist, and only a few sorts of first reaction were searched. On a layer those were up to three sorts at what is left of the surface, and one attack on the inhibitor.", "known_errors": "Such calculations failed our test of whether they predict a measured selectivity. A kinetic rule, which we fixed beforehand, turned their energies into a call of growth on one surface, on the other, or with no selectivity. It was right for 22 of 50 published cases (44%), where always saying “no selectivity” is right for 25. Of the 25 selective cases it got 6 and had 3 backwards, and it called 9 of the other 25 selective. Where all the functionals agreed it was right for 19 of 38. On 24 further cases it got 11, as does that same guess. This tests the slabs, the energies and that rule together, and says nothing of any one energy's accuracy. The simpler comparisons of rates that are given here weren't tested themselves, and neither they nor the methods' agreement should be read as a forecast of whether or where a film grows. Each surface is one small, ideal patch, which is taken to stay as it is. A rate is that of the most reactive site that was found, however scarce, so a face with few such sites can seem as reactive as one with many. Steps, grain boundaries, dirt, later reactions, the precursor's decomposition in the gas and the growth of nuclei are left out, so a ratio of first steps' rates isn't a film's selectivity. This method's transition states missed our check against measurements: r²SCAN+rVV10 put 18 of 19, mostly of small molecules on silicon and metals, lower against the gas than experiments do, and was off by 0.38 eV on average (76% of their mean size, or 3.7 decades in a rate at 250 °C), and rev-vdW-DF2 by 0.30 eV (59%). A second check judged r²SCAN+rVV10's mean errors by pass marks that we fixed beforehand. Its measurements are mostly of small molecules, and its desorptions mostly of weakly bound ones, near 200 K. The 55 free-energy barriers to desorption from metals were 22% off, mostly too high, which passes, but is no better than guessing one value for all (rev-vdW-DF2 was 30% off, mostly too low, and misses). Without Au and Ag r²SCAN+rVV10's error is 32%, which would miss. The 31 on bare oxides and graphite were 18% off, which passes (rev-vdW-DF2 was 29% off, and misses). The 20 prefactors of desorption were 1.5 decades off, mostly too high, which only just passes, but is no better than guessing one value for all. The 16 free-energy barriers to a first reaction on metals were 26% off, mostly too low, which misses (rev-vdW-DF2 was 26% off, mostly too low, and misses). The 14 free-energy barriers to a layer's decomposition on metals were 51% off, mostly too high, which misses, and is no better than guessing one value for all (rev-vdW-DF2 was 50% off, and misses). The worst was four times too high, in a perfect layer that left its fragments no free site, and 3 more layers gave no value. The 10 chances that a precursor reacts at a collision were 4.2 decades off, too high in 8, which misses, and is no better than guessing one value for all (rev-vdW-DF2 was 4.0 decades off, too high in 8, and misses). About half of those references are our estimates from the dose that saturates a face, whereas the calculation is for its best site. The 12 chances that H₂ or CH₄ reacts at a collision with a metal were 1.6 decades off, too high in 12, which passes (rev-vdW-DF2 was 1.0 decades off, too high in 10, and passes). The 43 full layers' densities were 27% off, which misses. On metals the outcome was right for 42 of 43 molecules that react on heating, and 18 of 27 that leave whole, which misses. Another 5 of its slowest cases hadn't ended. No rate was checked for a precursor of Mo, Ru or Hf, on a native oxide, or for any precursor on a layer. The Si₃N₄ slab isn't in its lowest form. The values here count from the slab as it was prepared, unless they say otherwise.", "definitions": "Energies are electronic ones, in eV, with no zero-point term. A binding energy, a top and a reaction energy count from the surface and the molecule apart, and are negative where they lie lower. A reaction's top is its highest saddle, or what stands in for one, and its products may lie higher still. Its barrier is that top above the whole molecule's bound state, as it's given. No barrier was searched between that state and the gas or a path's start, so the desorption barrier is taken as the binding's size. A reaction's values are those of the site where its path was followed, and its product may lie lower at another. A table of the fastest reaction's rates takes each method's own fastest at each temperature. But on a layer each reaction's way in from the gas was followed too, and gives the top where it's the harder step. A layer's loss counts from the intact layer, with any co-reactant apart. It's that of one of the better-held molecules, so a weaker one may go sooner, and the last ones later. A method that has no value for it is given r²SCAN+rVV10's in the fates. Those and the uptakes are a freshly dosed layer's, before any co-reactant. A star marks what is bound to the surface, and ·H a molecule or ligand that has taken up a hydrogen.", "rates": {"about": "Rates are by transition-state theory, from each named method's energies on r²SCAN+rVV10's structures, with a value for each temperature. The spread is the range of the methods' logarithms. rev-vdW-DF2 and optB88-vdW are close kin, so their agreement shows little. Gases are ideal, with their translation, rigid rotation, symmetry number and spin. Calculated vibrations are r²SCAN+rVV10's harmonic ones, of the whole molecule and of the surface's light atoms that it engages. A small imaginary one counts as real, and any under 50 cm⁻¹ is raised to that. Estimated vibrations come from a rule of ours, which turns a gas's rigid motions into soft vibrations and is fitted to calculated ones, so their prefactors are only typical ones. On 919 calculated states, most of them outside that fit, it misses the free energy's thermal part by 12% on average (about 13-fold in a rate at 280 °C), and by far more with bulky ligands, so it's shifted to match a like calculated state where there is one. For a bulky precursor that is bonded or reacting on an insulator's layer, that shift instead comes from fits of ours to how tightly its structure is held, made on about 4,000 calculated states. With each face left out in turn, they miss those states' thermal part by 5% on average (about threefold in a rate at 250 °C). They're less sure in the most crowded states, and at a top that is no saddle. On a conductor's layer the same fits are used, and are less sure, since they were made on insulators. They're corrected there by half of their mean miss on the clean face, for that precursor or else for others. Every site is taken to cover 0.2 nm², to match the calculated one, to ignore its neighbours and to trap each molecule that strikes it while it's empty. Desorption follows from that by detailed balance. “At once” marks a constant over kT/h, about 10¹³ s⁻¹, where this theory fails and no spread is given. A reaction's rate is how fast an unreacted site is converted for good, if that were its only reaction. A product can fall back until its by-product leaves, or until a further step uses it up, which is assumed to take a second. Only the time that a site spends unreacted is counted, so a rate can exceed that step's. A layer's group that leaves as a molecule counts as lost only once it's in the gas. An H atom that splits off an arriving molecule on a metal is assumed not to return. The rate includes the wait for a molecule, so it can't exceed the collisions, and methods that all reach that limit may still differ on the barrier. Tunnelling, other conformers and a weakly bound molecule's free gliding are left out, so the spread isn't the whole error. These are single steps on an ideal face, and not rates of growth.", "celsius": [150, 250, 350], "pressures_Pa": {"precursor": 10, "inhibitor": 100, "co-reactant": 100}}, "surfaces": {"Mo(110)": {"is": "bare Mo(110)", "work_function_eV": {"r²SCAN+rVV10": 4.74}}, "Si₃N₄": {"is": "amorphous Si₃N₄ with 4.3 NH₂ and 4.3 NH per nm²", "note": "This is one patch of 1.2 nm² of one glass, whose sites differ from each other and from other patches'. Its top has tetrahedra that share an edge, which may be unusually reactive.", "slab's_band_edges_from_the_vacuum_eV": {"r²SCAN+rVV10": {"highest_filled": -4.53, "lowest_empty": -0.76}, "HSE06-D3(BJ)": {"highest_filled": -5.15, "lowest_empty": -0.75}}}}, "precursor_on_the_clean_surfaces": {"Mo(110)": {"doubts": ["Some of these results are doubtful; see the notes after them."], "whole_molecule": {"held_by": "9 bonds between its C and the face's Mo, 4 bonds between its Mo and the face's Mo and 5 bonds between its O and the face's Mo", "shortest_distances_Å": {"its C to the face's Mo": 2.02, "its Mo to the face's Mo": 2.69, "its O to the face's Mo": 2.12}, "its_most_stretched_bond": "Mo–C, by 22%", "bader_charge_of_the_bound_molecule_e": -3.18, "binding_energy_eV": {"r²SCAN+rVV10": -5.35, "rev-vdW-DF2": -4.77, "optB88-vdW": -4.51, "spread": "0.84 eV (16%)"}, "vibrations": "calculated", "desorption": {"log10_prefactor_per_second_at_250_C": 20.0, "log10_rate_constant_per_second": {"r²SCAN+rVV10": [-44.3, -32.0, -23.7], "rev-vdW-DF2": [-37.4, -26.4, -19.0], "optB88-vdW": [-34.3, -23.9, -16.9], "spread": [10.0, 8.1, 6.8]}}}, "fastest_reaction_by_r²SCAN+rVV10_at_250_C": {"equation": "Mo(CO)₆ → Mo(CO)₅* + CO*", "doubts": ["Some of these results are doubtful; see the notes after them."], "sort": "scission of its Mo–CO bond", "lengths_at_its_top_Å": {"Mo–C, parting": 2.7}, "bader_charge_of_the_gas's_atoms_at_its_end_e": -3.06, "reaction_energy_eV": {"r²SCAN+rVV10": -5.92, "rev-vdW-DF2": -5.3, "optB88-vdW": -5.03, "spread": "0.89 eV (15%)"}, "vibrations": "calculated", "log10_prefactor_per_second_at_250_C": 12.5, "notes_on_the_results": {"doubts": ["One of its bonds parts where no saddle was located, so its saddle is that of another stage.", "Its reaction energy is that of a lower form of the product, to which no way was calculated."]}}, "notes_on_the_results": {"doubts": ["The bound molecule has a bond far longer than in the gas (Mo–C, by 22%), so it's only loosely called whole."]}}, "Si₃N₄": {"whole_molecule": {"held_by": "1 hydrogen bond between its O and the face's H", "shortest_distances_Å": {"its O to the face's H": 2.25}, "bader_charge_of_the_bound_molecule_e": -0.04, "binding_energy_eV": {"r²SCAN+rVV10": -0.55, "rev-vdW-DF2": -0.41, "optB88-vdW": -0.62, "HSE06-D3(BJ)": -0.67, "ωB97M-V": -0.6, "spread": "0.26 eV (47%)"}, "vibrations": "calculated", "desorption": {"log10_prefactor_per_second_at_250_C": 16.8, "log10_rate_constant_per_second": {"r²SCAN+rVV10": [11.6, 12.6, "at once"], "rev-vdW-DF2": ["at once", "at once", "at once"], "optB88-vdW": [10.7, 11.9, 12.7], "HSE06-D3(BJ)": [10.1, 11.4, 12.3], "ωB97M-V": [10.9, 12.1, 12.8]}}}, "fastest_reaction_by_r²SCAN+rVV10_at_250_C": {"equation": "Mo(CO)₆ → Mo(CO)₅* + CO", "sort": "loss of its CO to the gas", "lengths_at_its_top_Å": {"Mo–C, parting": 2.66, "Mo–N, forming": 2.89}, "reaction_energy_with_the_by_product_in_the_gas_eV": {"r²SCAN+rVV10": -0.04, "rev-vdW-DF2": 0.04, "optB88-vdW": -0.15, "HSE06-D3(BJ)": -0.2, "ωB97M-V": -0.19, "spread": "0.24 eV"}, "desorption_barrier_of_the_by_product_eV": {"r²SCAN+rVV10": 0.32, "rev-vdW-DF2": 0.29, "optB88-vdW": 0.37, "HSE06-D3(BJ)": 0.35, "ωB97M-V": 0.32, "spread": "0.08 eV (25%)"}, "vibrations": "calculated", "log10_prefactor_per_second_at_250_C": 12.6}, "other_reactions": [{"equation": "Mo(CO)₆ → MoC₆O₆(NH₂)*, with what it took from the face in brackets", "doubts": ["Some of these results are doubtful; see the notes after them."], "r²SCAN+rVV10": {"reaction_energy_eV": -0.6}, "notes_on_the_results": {"doubts": ["Its reaction energy is that of a lower form of the product, to which no way was calculated."]}}]}}, "inhibitor_on_the_clean_surfaces": {"Mo(110)": {"whole_molecule": {"held_by": "2 bonds between its S and the face's Mo", "shortest_distances_Å": {"its S to the face's Mo": 2.43}, "bader_charge_of_the_bound_molecule_e": -0.2, "binding_energy_eV": {"r²SCAN+rVV10": -2.35, "rev-vdW-DF2": -2.13, "optB88-vdW": -2.1, "spread": "0.25 eV (11%)"}, "vibrations": "calculated", "desorption": {"log10_prefactor_per_second_at_250_C": 17.2, "log10_rate_constant_per_second": {"r²SCAN+rVV10": [-9.8, -4.6, -1.1], "rev-vdW-DF2": [-7.2, -2.5, 0.7], "optB88-vdW": [-6.9, -2.3, 0.8], "spread": [2.9, 2.3, 1.9]}}}, "fastest_reaction_by_r²SCAN+rVV10_at_250_C": {"equation": "Et₂S → C₄H₉S* + H*, by C–H scission", "doubts": ["Some of these results are doubtful; see the notes after them."], "sort": "scission of one of its C–H bonds", "lengths_at_its_top_Å": {"C–H, parting": 1.44}, "bader_charge_of_the_gas's_atoms_at_its_end_e": -1.1, "reaction_energy_eV": {"r²SCAN+rVV10": -2.85, "rev-vdW-DF2": -2.54, "optB88-vdW": -2.43, "spread": "0.42 eV (15%)"}, "vibrations": "calculated", "log10_prefactor_per_second_at_250_C": 12.9, "notes_on_the_results": {"doubts": ["Its reaction energy is that of a lower form of the product, to which no way was calculated."]}}, "other_reactions": [{"equation": "Et₂S → C₂H₅S* + C₂H₅*", "r²SCAN+rVV10": {"reaction_energy_eV": -3.67}}]}, "Si₃N₄": {"whole_molecule": {"held_by": "1 hydrogen bond between its S and the face's H", "shortest_distances_Å": {"its S to the face's H": 2.45}, "bader_charge_of_the_bound_molecule_e": 0.01, "binding_energy_eV": {"r²SCAN+rVV10": -0.66, "rev-vdW-DF2": -0.59, "optB88-vdW": -0.77, "HSE06-D3(BJ)": -0.75, "ωB97M-V": -0.71, "spread": "0.18 eV (27%)"}, "vibrations": "calculated", "desorption": {"log10_prefactor_per_second_at_250_C": 16.3, "log10_rate_constant_per_second": {"r²SCAN+rVV10": [9.7, 10.9, 11.8], "rev-vdW-DF2": [10.5, 11.6, 12.4], "optB88-vdW": [8.4, 10.0, 11.0], "HSE06-D3(BJ)": [8.7, 10.1, 11.1], "ωB97M-V": [9.1, 10.5, 11.4], "spread": [2.1, 1.6, 1.4]}}}, "reactions": "None was found, of the sorts that are searched."}}, "inhibitor_layers": {"Mo(110)": {"form": "a layer of C₂H₅S and C₂H₅ from Et₂S, held by S–Mo bonds (Et₂S → C₂H₅S* + C₂H₅*)", "molecules_in_the_cell": 4, "molecules_per_nm2": 2.6, "height_Å": 5.2, "bonds_to_the_face_of_its_largest_fragment": {"S–Mo": {"for_each_molecule": 3.0, "mean_Å": 2.44}}, "share_of_the_face_hidden_from_above": 0.88, "widest_opening_from_above_Å": 1.2, "widest_opening_with_one_missing_Å": 3.8, "energy_of_adding_the_first_eV": {"r²SCAN+rVV10": -3.91, "rev-vdW-DF2": -3.54, "optB88-vdW": -3.4, "spread": "0.51 eV (13%)"}, "loss_by_heat": {"equation": "C₂H₅S* → C₂H₅* + S*", "doubts": ["Some of these results are doubtful; see the notes after them."], "reaction_energy_eV": {"r²SCAN+rVV10": -0.54, "rev-vdW-DF2": -0.44, "optB88-vdW": -0.58, "spread": "0.14 eV (26%)"}, "vibrations": "calculated and estimated", "log10_rate_of_crossing_its_top_per_molecule_per_second": {"r²SCAN+rVV10": [7.3, 8.4, 9.3], "rev-vdW-DF2": [7.7, 8.8, 9.6], "optB88-vdW": [8.7, 9.6, 10.2], "spread": [1.4, 1.2, 0.9]}, "notes_on_the_results": {"doubts": ["By r²SCAN+rVV10 at 250 °C its product mostly falls back, so its rate of crossing is an upper limit on its decomposing by this path.", "In C₂H₅S* → C₂H₅* + S* nothing was followed to the gas. Its products lie where the path ended, which may be far above their lowest places. So the molecule may decompose nearly as fast as it crosses that top.", "The layer is crowded, in that its weakest molecule gains 0.8 eV less than a lone one in r²SCAN+rVV10. Any one molecule's loss can relieve that, so a fast loss may only thin the layer."]}}, "loss_by_H₂": {"equation": "C₂H₅S* + H₂ → C₂H₆S + H*", "doubts": ["Some of these results are doubtful; see the notes after them."], "note": "In r²SCAN+rVV10 its top is crossed far faster than this, and the rate is set by the escape of what leaves.", "reaction_energy_with_the_by_product_adsorbed_eV": {"r²SCAN+rVV10": 0.26, "rev-vdW-DF2": 0.37, "optB88-vdW": 0.38, "spread": "0.12 eV (46%)"}, "reaction_energy_with_the_by_product_in_the_gas_eV": {"r²SCAN+rVV10": 1.87, "rev-vdW-DF2": 1.8, "optB88-vdW": 1.83, "spread": "0.07 eV (4%)"}, "vibrations": "calculated", "log10_rate_per_molecule_per_second": {"r²SCAN+rVV10": [-20.4, -13.1, -8.2], "rev-vdW-DF2": [-17.3, -10.7, -6.8], "optB88-vdW": [-17.6, -10.8, -7.1], "spread": [3.1, 2.4, 1.4]}, "notes_on_the_results": {"doubts": ["Its path passes through a minimum at -1.30 eV in r²SCAN+rVV10, and its rate includes the wait there, with another state's vibrations standing in for that minimum's.", "Its saddle is very loose, or another motion's.", "The layer is crowded, in that its weakest molecule gains 0.8 eV less than a lone one in r²SCAN+rVV10. Any one molecule's loss can relieve that, so a fast loss may only thin the layer."]}}}, "Si₃N₄": {"no_layer": "No layer was built, since by r²SCAN+rVV10 the whole molecule leaves within a second even at 100 °C, and no reaction that was found would leave a lasting product within an hour at 1 kPa and up to 400 °C."}}, "precursor_on_a_full_layer": {"Mo(110)": {"note": "These take the layer as given, though r²SCAN+rVV10 doesn't show it to stay at 150 or 250 or 350 °C.", "cell": "1.54 nm², with 148 atoms in the slab and its layer, 2×2 k-points and a cutoff of 540 eV", "whole_molecule": {"held_by": "no bond or hydrogen bond, going by distances", "shortest_distances_Å": {"its C to an inhibitor's H": 2.74}, "height_of_its_Mo_above_the_undisturbed_layer's_highest_heavy_atom_Å": 2.3, "bader_charge_of_the_bound_molecule_e": -0.12, "binding_energy_eV": {"r²SCAN+rVV10": -0.62, "rev-vdW-DF2": -0.49, "optB88-vdW": -0.66, "spread": "0.17 eV (27%)"}, "vibrations": "estimated", "desorption": {"log10_prefactor_per_second_at_250_C": 16.4, "log10_rate_constant_per_second": {"r²SCAN+rVV10": [10.4, 11.6, 12.3], "rev-vdW-DF2": [11.9, 12.8, "at once"], "optB88-vdW": [9.9, 11.2, 12.0], "spread": [2.0, 1.6, null]}}}}}, "precursor_on_a_layer_with_one_molecule_missing": {"Mo(110)": {"note": "These take the layer as given, though r²SCAN+rVV10 doesn't show it to stay at 150 or 250 or 350 °C.", "cell": "1.54 nm², with 133 atoms in the slab and its layer, 2×2 k-points and a cutoff of 540 eV", "doubts": ["Some of these results are doubtful; see the notes after them."], "whole_molecule": {"held_by": "bonding of its C to the face's Mo, bonding of its O to the face's Mo and bonding of its Mo to the face's Mo", "shortest_distances_Å": {"its C to the face's Mo": 2.01}, "height_of_its_Mo_above_the_undisturbed_layer's_highest_heavy_atom_Å": -1.3, "bader_charge_of_the_bound_molecule_e": -3.67, "binding_energy_eV": {"r²SCAN+rVV10": -4.14, "rev-vdW-DF2": -3.54, "optB88-vdW": -3.39, "spread": "0.75 eV (18%)"}, "vibrations": "estimated", "desorption": {"log10_prefactor_per_second_at_250_C": 20.5, "log10_rate_constant_per_second": {"r²SCAN+rVV10": [-28.3, -18.9, -12.6], "rev-vdW-DF2": [-21.1, -13.1, -7.7], "optB88-vdW": [-19.3, -11.7, -6.5], "spread": [9.0, 7.2, 6.1]}}}, "reactions": "No further reaction was searched, since in the learned potential the precursor reacts freely with the face itself. The products of scission of its Mo–CO bond didn't keep their bonds as DFT relaxed them.", "notes_on_the_results": {"doubts": ["It counts as whole here, but has taken so much charge from the surface that it has all but reacted.", "The search met a form of the layer that lies 0.15 eV below the one that it was given, and its energies count from that.", "The search moved inhibitors by up to 1.7 Å across the face, and the energies include that. No barrier to those moves was calculated, so the layer may block more than this shows."]}}}, "comparison": {"about": "These are calculated steps on ideal slabs, and no forecast of whether or where a film grows, even where the methods agree. A rule that we built on such steps called 22 of 50 published cases of selective deposition rightly (44%), where always saying “no selectivity” gets 25. What follows comes from the same states as the rates above. The precursor's uptake is how often an empty site gains it for at least a second. Where the bound molecule stays that long, every collision is assumed to count, less any that a calculated saddle before that state turns back. Otherwise it's the collisions times the chance of its likeliest reaction that leaves its central atom there. It has a range where a product can fall back or carry that atom off, or where the whole molecule, if it ignored its neighbours, would fill most sites but leaves within a second, as the further step that uses that state up takes a second or no time. Where r²SCAN+rVV10 has a by-product leave within that second, its calculated exit is the further step, and gives no range. By our own criterion the inhibitor stays where a lone molecule takes the layer's form within 100 s at 100 Pa, and then can't return to the gas within a second. A form that loses an H to a metal, or an acidic one to a bare metallic nitride's N or a metal's adsorbed O (whose hop to the metal is assumed), stays instead unless it's over 0.2 eV uphill in free energy, with that H adsorbed or gone as H₂ at 0.1 Pa, and always where we lack the H's energy. The layer is then taken to be complete, unless heat removes one of its molecules, or takes one over the top of a scission on a metal (other than a β hydrogen's), within a second, which may only thin it, and the precursor then has no rate. Nor has it where a form that wouldn't last crosses such a top, or loses one of two fragments other than H, sooner than it returns to the gas. Otherwise, where no form stays the surface is taken to be clean, though a few molecules may still break there, and where only another form does, whose layer wasn't calculated, the precursor has no rate. A layer is full by our own cut-off on what a further molecule gains, and a missing molecule's site is as it was before the inhibitor came. Further bonds, cross-links and reactions of a molecule's leftover ligands are left out, and only a few sorts of loss were searched. A form that has given off a by-product is assumed not to return, though on a hydroxylated oxide it might, by taking a neighbouring OH's proton.", "the_inhibitor's_fate": {"Mo(110)": {"r²SCAN+rVV10": ["thins or decomposes", "thins or decomposes", "thins or decomposes"], "rev-vdW-DF2": ["thins or decomposes", "thins or decomposes", "thins or decomposes"], "optB88-vdW": ["thins or decomposes", "thins or decomposes", "thins or decomposes"]}, "Si₃N₄": {"r²SCAN+rVV10": ["doesn't stay", "doesn't stay", "doesn't stay"], "rev-vdW-DF2": ["doesn't stay", "doesn't stay", "doesn't stay"], "optB88-vdW": ["doesn't stay", "doesn't stay", "doesn't stay"], "HSE06-D3(BJ)": ["doesn't stay", "doesn't stay", "doesn't stay"], "ωB97M-V": ["doesn't stay", "doesn't stay", "doesn't stay"]}}, "log10_of_the_precursor's_uptake_on_Mo(110)_over_that_on_Si₃N₄": {"without the inhibitor": {"r²SCAN+rVV10": [11.8, 10.3, 9.3], "rev-vdW-DF2": [13.2, 11.5, 10.3], "optB88-vdW": [10.4, 9.2, 8.4], "spread": [2.8, 2.3, 1.9]}}, "at_250_C": {"the inhibitor": "By r²SCAN+rVV10, on Mo(110) the inhibitor thins or decomposes, and on Si₃N₄ it doesn't stay. On Mo(110) heat breaks up a better-held molecule of the layer in very roughly 10^-8 s (C₂H₅S* → C₂H₅* + S*, -0.5 eV), though its fragments may rejoin. What that leaves can differ from the calculated gap.", "without the inhibitor": "By r²SCAN+rVV10, on Mo(110) the precursor binds by 5.4 eV and stays, and is assumed to be taken up at every collision, which is an upper limit, as any barrier on its way in is left out. On Mo(110) its bound state already has a bond far longer than in the gas, and so is partly reacted. On Si₃N₄ the precursor is taken up by reacting (Mo(CO)₆ → Mo(CO)₅* + CO), at about 10^-6 s⁻¹. Its calculated uptake is at least tenfold faster on Mo(110) by all 3 methods."}}, "run_times": {"about": "Measured hours of all the calculations that this pair draws on, most of which other records share. A card is a GPU.", "programs": ["dft", "dft", "PET-MAD-S 1.6.0", "simple-dftd3 1.7"], "r²SCAN+rVV10": {"core_hours": 1122.25}, "rev-vdW-DF2": {"core_hours": 131.18}, "optB88-vdW": {"core_hours": 135.11}, "HSE06-D3(BJ)": {"core_hours": 0.11, "card_hours": 0.05}, "ωB97M-V": {"core_hours": 0.32, "card_hours": 0.09}, "searches, and other runs": {"core_hours": 378.32, "card_hours": 0.12}}}